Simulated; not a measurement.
{"material": "amorphous CaHfO₃ on 4H-SiC", "family": "amorphous insulators on GaN and silicon carbide", "design": {"channel": "4H-SiC", "host": "Ca", "guest": "Hf", "share": 0.5, "nitrogen": 0}, "what": "one cell of amorphous CaHfO₃", "formula": "Ca21Hf21O63", "method": "Quenched from the melt with the learned potential PET-MAD, which also gave the vibrations, and relaxed with its cell in r²SCAN (our DFT code). The gap with vibrations is from one snapshot, so its difference from the gap at rest is noisy. A gap is at Γ. It passes over one filled level for every 20 anions, and up to as many empty ones that are spread over fewer than ten atoms. The optical permittivity is from r²SCAN in VASP.", "check_against_measurements": {"summary": "Barriers for holes were compared with 18 photoemission values from three groups, mostly of simple oxides on GaN. A change of insulator within one group's values was 0.63 eV off, against 1.03 eV for predicting no change, but among the metal oxides alone it was hardly better than predicting no change. Barriers for electrons failed the same check (1.6 eV off, no better than no change), and oxynitrides, the interface's own dipole and the other properties are unchecked.", "properties": {"barrier for holes": {"bar": "missed, with an error in a change of 0.63 eV, where 0.5 was allowed and predicting no change gives 1.03", "least_change_taken_as_resolved": "0.65 eV"}}, "failed": {"barrier for electrons": "an error in a change of 1.63 eV, against a bar of 0.50 and 1.60 for predicting no change"}}, "known_limit": "Against 12 measured cases on GaN and SiC, ten of this method's conduction edges were within about 0.8 eV, as often high as low. MgO's was about 3 eV too low, and that of an oxide of Al and Ti 1.5 eV too high. So a change in the barrier for electrons between insulators was no better than predicting none.", "caveats": ["By our own rule, a cell is partly crystallised if its cations' strongest Bragg peak is over half a perfect crystal's. Glassy ones have 0.15 to 0.4 of it, and some lie between.", "The hybrid's gaps of these glasses can miss those of real films by about 2 eV either way. Silica's is 9.9 eV against a measured 8.9 (Afanas'ev and Stesmans, 2000), and MgO's barriers on GaN are 2.3 eV for holes and 0.1 for electrons, against a measured 1.2 and 2.8 (Supardan and colleagues, 2019)."], "quench_ps": 14.1, "partly_crystallised": false, "density_g_cm3": 5.715, "optical_permittivity_zz": 3.271, "gap_ev": {"r2scan": 3.594, "hse06": 4.568, "dielectric_dependent_pbe0": 5.795, "dielectric_dependent_pbe0_with_vibrations": 5.556}, "cations": {"Ca": {"anions_around": 5.762, "median_bond_angstrom": 2.356}, "Hf": {"anions_around": 5.714, "median_bond_angstrom": 2.071}}, "largest_force_left_ev_angstrom": 0.055, "structure_from_learned_potential": {"lattice_angstrom": [[11.753, 0.0, 0.0], [0.0, 11.753, 0.0], [0.0, 0.0, 11.753]], "sites_fractional": [["O", 0.8773, 0.8537, 0.4372], ["O", 0.4198, 0.6092, 0.8691], ["O", 0.0587, 0.9781, 0.0876], ["O", 0.5169, 0.8504, 0.7665], ["O", 0.7013, 0.906, 0.6074], ["O", 0.0446, 0.2416, 0.5764], ["Hf", 0.9071, 0.1113, 0.8915], ["Hf", 0.2726, 0.7426, 0.5448], ["Hf", 0.7583, 0.549, 0.7654], ["O", 0.6186, 0.4491, 0.8155], ["Ca", 0.3021, 0.5266, 0.2885], ["O", 0.405, 0.4214, 0.6807], ["O", 0.6669, 0.4693, 0.3545], ["Hf", 0.3037, 0.5462, 0.7391], ["Hf", 0.4116, 0.7924, 0.2606], ["O", 0.2015, 0.4385, 0.6116], ["Ca", 0.9721, 0.2694, 0.1345], ["Hf", 0.0515, 0.8564, 0.9617], ["O", 0.6758, 0.6655, 0.8735], ["O", 0.1915, 0.5221, 0.1329], ["Ca", 0.4029, 0.2264, 0.7878], ["Ca", 0.8284, 0.7212, 0.2989], ["Ca", 0.1836, 0.1168, 0.9363], ["O", 0.8218, 0.275, 0.9479], ["O", 0.0093, 0.4099, 0.2643], ["O", 0.2806, 0.2244, 0.6269], ["Ca", 0.6351, 0.0104, 0.7462], ["O", 0.8483, 0.838, 0.1406], ["O", 0.5799, 0.1921, 0.7289], ["O", 0.2013, 0.8102, 0.9053], ["Ca", 0.037, 0.6371, 0.8205], ["O", 0.5503, 0.2225, 0.237], ["O", 0.5194, 0.9082, 0.2006], ["O", 0.0392, 0.4389, 0.75], ["Hf", 0.0743, 0.2641, 0.4043], ["O", 0.2512, 0.8428, 0.2408], ["Ca", 0.016, 0.989, 0.4825], ["O", 0.0447, 0.6839, 0.0326], ["O", 0.9734, 0.1538, 0.288], ["Ca", 0.2698, 0.6645, 0.0164], ["O", 0.3676, 0.3886, 0.0836], ["O", 0.9013, 0.3213, 0.4358], ["O", 0.4375, 0.2392, 0.4489], ["Hf", 0.0218, 0.5537, 0.1439], ["Ca", 0.3377, 0.2576, 0.2276], ["Ca", 0.8193, 0.7026, 0.0011], ["Ca", 0.5185, 0.8467, 0.555], ["O", 0.4443, 0.4556, 0.4173], ["O", 0.0309, 0.4122, 0.0181], ["O", 0.8107, 0.3769, 0.74], ["Hf", 0.1204, 0.7803, 0.334], ["O", 0.4204, 0.743, 0.4224], ["Ca", 0.8039, 0.7279, 0.5665], ["Hf", 0.7342, 0.9403, 0.4483], ["O", 0.6674, 0.7753, 0.4153], ["O", 0.0339, 0.9265, 0.2994], ["O", 0.2327, 0.2964, 0.8608], ["O", 0.2238, 0.3508, 0.3864], ["O", 0.018, 0.2289, 0.8332], ["O", 0.4039, 0.6565, 0.1715], ["O", 0.8595, 0.09, 0.0577], ["O", 0.5788, 0.2774, 0.9632], ["Hf", 0.9125, 0.9801, 0.1847], ["Ca", 0.8454, 0.2352, 0.61], ["O", 0.8434, 0.0793, 0.4918], ["O", 0.3635, 0.0732, 0.2846], ["O", 0.2149, 0.6487, 0.4088], ["O", 0.0197, 0.6685, 0.2701], ["Hf", 0.8122, 0.187, 0.3566], ["O", 0.9263, 0.7938, 0.875], ["Ca", 0.0309, 0.5434, 0.5641], ["Hf", 0.1394, 0.3025, 0.7065], ["O", 0.1815, 0.2331, 0.1032], ["Hf", 0.3413, 0.3603, 0.5301], ["O", 0.5531, 0.9994, 0.44], ["O", 0.4055, 0.666, 0.6465], ["O", 0.8946, 0.6146, 0.6822], ["Hf", 0.936, 0.3867, 0.8748], ["Hf", 0.5279, 0.0514, 0.2862], ["O", 0.7891, 0.1205, 0.7778], ["O", 0.1301, 0.8332, 0.4957], ["Ca", 0.3293, 0.0799, 0.496], ["O", 0.7904, 0.3008, 0.2283], ["Hf", 0.8414, 0.4555, 0.3242], ["O", 0.6481, 0.6325, 0.6463], ["O", 0.8682, 0.5402, 0.9016], ["O", 0.1568, 0.1164, 0.4111], ["O", 0.6851, 0.2472, 0.4581], ["O", 0.8459, 0.5572, 0.179], ["Ca", 0.5106, 0.4613, 0.9757], ["Ca", 0.3268, 0.8993, 0.7866], ["Hf", 0.6745, 0.2877, 0.8256], ["Ca", 0.5686, 0.603, 0.4607], ["O", 0.1827, 0.6575, 0.6698], ["Ca", 0.6955, 0.2106, 0.0936], ["Hf", 0.5389, 0.6869, 0.7742], ["O", 0.3369, 0.0655, 0.8527], ["O", 0.8716, 0.5774, 0.4364], ["O", 0.3336, 0.8992, 0.5888], ["Hf", 0.215, 0.3887, 0.0118], ["Ca", 0.1788, 0.0352, 0.2326], ["O", 0.7411, 0.0423, 0.2804], ["Hf", 0.5691, 0.3284, 0.3743], ["O", 0.2181, 0.5243, 0.8893], ["O", 0.0336, 0.004, 0.8643]]}, "structure_after_r2scan": {"lattice_angstrom": [[12.053, 0.119, 0.324], [0.119, 11.761, -0.029], [0.324, -0.029, 11.484]], "sites_fractional": [["O", 0.8826, 0.8572, 0.4406], ["O", 0.4139, 0.6221, 0.868], ["O", 0.0674, 0.9968, 0.0847], ["O", 0.5093, 0.8552, 0.7655], ["O", 0.6965, 0.9109, 0.6142], ["O", 0.0474, 0.2849, 0.5676], ["Hf", 0.903, 0.116, 0.8912], ["Hf", 0.2848, 0.7459, 0.5371], ["Hf", 0.749, 0.5524, 0.7723], ["O", 0.6115, 0.4565, 0.8223], ["Ca", 0.3096, 0.5151, 0.2724], ["O", 0.4093, 0.4159, 0.669], ["O", 0.6597, 0.4601, 0.3544], ["Hf", 0.3159, 0.5493, 0.7338], ["Hf", 0.4158, 0.7795, 0.2406], ["O", 0.2093, 0.4512, 0.6199], ["Ca", 0.9723, 0.264, 0.134], ["Hf", 0.0358, 0.8568, 0.9723], ["O", 0.6671, 0.6762, 0.8787], ["O", 0.1874, 0.5216, 0.1315], ["Ca", 0.3908, 0.224, 0.7787], ["Ca", 0.8434, 0.726, 0.3016], ["Ca", 0.1766, 0.104, 0.9373], ["O", 0.8236, 0.278, 0.9539], ["O", 0.0043, 0.4042, 0.2679], ["O", 0.27, 0.2276, 0.624], ["Ca", 0.6262, 0.0131, 0.7599], ["O", 0.8881, 0.8437, 0.1246], ["O", 0.5723, 0.1965, 0.7598], ["O", 0.1895, 0.8213, 0.917], ["Ca", 0.0376, 0.6464, 0.7999], ["O", 0.5518, 0.2066, 0.2354], ["O", 0.5246, 0.8965, 0.1888], ["O", 0.0347, 0.4513, 0.7569], ["Hf", 0.0741, 0.2716, 0.3925], ["O", 0.2594, 0.8304, 0.2158], ["Ca", 0.0183, 0.9824, 0.4796], ["O", 0.0439, 0.674, 0.0233], ["O", 0.9732, 0.1524, 0.2914], ["Ca", 0.2579, 0.666, 0.0091], ["O", 0.3613, 0.3829, 0.0874], ["O", 0.8873, 0.3271, 0.4466], ["O", 0.4299, 0.233, 0.4445], ["Hf", 0.0218, 0.5529, 0.144], ["Ca", 0.3394, 0.247, 0.2272], ["Ca", 0.8143, 0.7074, 0.0003], ["Ca", 0.5222, 0.8497, 0.5503], ["O", 0.4408, 0.4507, 0.4079], ["O", 0.0309, 0.4086, 0.0174], ["O", 0.8095, 0.382, 0.7411], ["Hf", 0.1344, 0.7732, 0.3268], ["O", 0.4348, 0.7491, 0.4069], ["Ca", 0.8012, 0.731, 0.5704], ["Hf", 0.738, 0.9429, 0.4515], ["O", 0.68, 0.7819, 0.4161], ["O", 0.0475, 0.9211, 0.2955], ["O", 0.2172, 0.2842, 0.8636], ["O", 0.224, 0.351, 0.3769], ["O", 0.0005, 0.2323, 0.8062], ["O", 0.4194, 0.6395, 0.1504], ["O", 0.8669, 0.094, 0.0639], ["O", 0.5931, 0.3021, 0.9917], ["Hf", 0.9263, 0.9895, 0.1929], ["Ca", 0.8674, 0.2258, 0.6325], ["O", 0.8496, 0.0819, 0.5045], ["O", 0.3648, 0.0589, 0.2882], ["O", 0.2409, 0.6549, 0.3913], ["O", 0.0275, 0.6646, 0.2762], ["Hf", 0.8129, 0.1889, 0.3719], ["O", 0.9271, 0.7927, 0.8716], ["Ca", 0.9656, 0.485, 0.5655], ["Hf", 0.1388, 0.3163, 0.7103], ["O", 0.1817, 0.2296, 0.1113], ["Hf", 0.3347, 0.362, 0.5228], ["O", 0.5624, 0.999, 0.4356], ["O", 0.4245, 0.6641, 0.631], ["O", 0.8856, 0.6134, 0.6841], ["Hf", 0.9289, 0.3944, 0.8815], ["Hf", 0.5246, 0.0387, 0.2814], ["O", 0.7803, 0.1181, 0.7898], ["O", 0.1451, 0.8356, 0.4879], ["Ca", 0.3159, 0.0784, 0.4949], ["O", 0.7935, 0.2974, 0.2342], ["Hf", 0.8282, 0.4545, 0.3215], ["O", 0.6513, 0.6329, 0.6478], ["O", 0.8506, 0.5401, 0.9113], ["O", 0.1528, 0.1218, 0.408], ["O", 0.6713, 0.237, 0.4603], ["O", 0.8486, 0.5625, 0.1824], ["Ca", 0.5043, 0.4814, 0.9977], ["Ca", 0.3197, 0.8923, 0.7866], ["Hf", 0.6694, 0.2968, 0.8393], ["Ca", 0.5633, 0.5982, 0.4664], ["O", 0.2096, 0.6778, 0.6821], ["Ca", 0.7041, 0.2086, 0.1027], ["Hf", 0.5374, 0.6938, 0.7749], ["O", 0.332, 0.0617, 0.8477], ["O", 0.8528, 0.5754, 0.4373], ["O", 0.338, 0.9, 0.5837], ["Hf", 0.214, 0.3826, 0.0154], ["Ca", 0.1869, 0.03, 0.2266], ["O", 0.7635, 0.0393, 0.2863], ["Hf", 0.5641, 0.3175, 0.3726], ["O", 0.2328, 0.5098, 0.8861], ["O", 0.0233, 0.0029, 0.8645]]}, "run_times": ["r²SCAN and HSE06 on the channel's crystal in our DFT code (8 atoms): 8 s on 16 vCPUs (Intel Xeon).", "melt, quench and vibrations of the glass with PET-MAD, 6 runs (105 atoms): 2,150 to 2,675 s each on 4 vCPUs (AMD EPYC).", "r²SCAN relaxation of the glass in our DFT code, 6 runs (105 atoms): 153 to 1,442 s each on 16 vCPUs (AMD EPYC, Intel Xeon).", "levels of the glass in our DFT code, once with HSE06 and twice with dielectric-dependent PBE0, 6 runs (105 atoms): 426 to 1,017 s each on 16 vCPUs (AMD EPYC, Intel Xeon).", "melt and quench of the insulator on the channel with PET-MAD, 10 runs (275 atoms): 620 to 1,022 s each on 16 vCPUs (AMD EPYC, Intel Xeon).", "r²SCAN relaxation of the stack in our DFT code, 10 runs (371 atoms): 249 to 514 s each on 16 vCPUs (AMD EPYC, Intel Xeon)."]}